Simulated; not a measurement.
{"material": "amorphous SiO₂/largely crystalline HfO₂ with an oxide layer of 50% Sc and 50% V", "family": "dipole layers between amorphous silica and largely crystalline hafnia", "design": {"dopant": "Sc", "codopant": "V", "share": 50}, "added_cations_1e14_per_cm2": {"Sc": 3.63, "V": 3.63}, "method": "Learned potentials made this structure. NEP89 quenched the two films, and PET-MAD relaxed them, and then, with every mass set to 25 u, melted the middle of the stack at 5000 K, held it at 3200 K for 4.5 ps, cooled it to 1400 K in 9 ps and then to 100 K, and relaxed it. r²SCAN at 500 eV (PAW, Γ point, dipole correction) then relaxed it for up to 12 steps, towards 0.12 eV/Å. Atoms tagged 0 stayed where the potentials put them, and those tagged 2 moved as one body. The undoped stacks' and crystalline oxides' values were calculated beforehand in the DFT code, with the same PAW files. A threshold shift is the vacuum step of a blank, which is the same stack with a layer of HfO₂, less this stack's.", "check_against_measurements": "This method missed its check: for six elements, differences between mean shifts were 0.32 V off, where 0.25 was allowed and predicting no change gives 0.44. That supports a large change's direction, and not its size. The other quantities are unchecked. Measured with Sc alone, in other stacks: −0.05 V for a whole film of its oxide, with fixed charge taken out (Adachi et al., ECS Transactions 11(4), 157, 2007). No measured shift was compared for V.", "limits": "There is no silicon channel, gate metal or fixed charge, and the layer was put at the interface by hand. The potentials have no explicit long-range electrostatics. PET-MAD's energies favour large dipoles more than r²SCAN's do, so it probably exaggerates differences between layers. The slab's free faces can set its gap. The melt's height is fixed by an assumed volume for each oxide, which the added thickness mostly repeats.", "note": "This is one small glass. Its step scatters from glass to glass by 0.6 to 1.2 V, depending on the layer, so only the mean of many is a prediction. A state's shares are as the DFT code divides it among the atoms, and another division would give other shares.", "zero_of_the_shifts": "The blank only adds HfO₂ to HfO₂, which should shift nothing, yet its vacuum step lies 0.26 ± 0.05 V from that of the stack with no layer, for an unknown cause. So the zero of these shifts is unsure by about that much, and those from the blank were mostly more negative than the measured ones. This layer's mean shift is negative from the blank and positive from the stack with no layer, so the calculation doesn't show which way it moves a threshold.", "threshold_shift_of_all_cells_V": {"mean": -0.174, "standard_error": 0.071, "cells": 126, "mean_from_the_stack_with_no_layer": 0.092}, "r2SCAN": {"vacuum_step_hafnia_less_silica_eV": -1.63, "slab_gap_eV": 1.652, "highest_filled_state_shares": {"O": 0.95, "Si": 0.04, "Hf": 0.0, "V": 0.0, "Sc": 0.01}, "lowest_empty_state_shares": {"O": 0.28, "Si": 0.02, "Hf": 0.0, "V": 0.7, "Sc": 0.0}, "threshold_shift_V": 0.335, "largest_force_left_eV_per_angstrom": 0.265, "dopants": {"Sc": {"effective_coordination_number": 4.87, "oxygen_bond_angstrom": 2.074, "share_of_its_oxygens_on_Si": 0.2, "share_of_its_oxygens_on_Hf": 0.6}, "V": {"effective_coordination_number": 3.94, "oxygen_bond_angstrom": 1.746, "share_of_its_oxygens_on_Si": 0.38, "share_of_its_oxygens_on_Hf": 0.38}}, "Si_O_Si_bridges": 42, "oxygens_on_one_Si": 12, "O_O_bonds": 0}, "structure_from_the_learned_potentials": {"cell_angstrom": [10.5, 10.5, 29.0], "elements": "O O Si O O O O Si O O O Si O O O Si O Si Si O O O O O O O Si O Si Si O O O Si O O Si O Si O Si O O O O Si O O Si O Si O O O O Si O O Si O O Si Si O O Si Si O Si Si O O O O Hf O O O O O O O O O Hf Hf O Hf Hf O O Hf O Hf O O O Hf O Hf Hf O O O O O O Hf Hf O O O Hf Hf O O Hf O Hf O O Hf O O O Hf O O O O Hf Hf O Hf O O O Hf O O O O Hf Hf V O O Sc O O O O O V O Sc Sc O O O V O Sc O O O V O", "tags": "100010011000011001001011001001101010111110011001111100111000010011110011221211122212221211122112112121212221221112121211222212211112221121112121111111111111111111111111", "positions_angstrom": [[6.429, 9.028, 9.729], [10.329, 9.98, 5.286], [3.38, 1.358, 5.989], [6.757, 5.049, 8.183], [0.628, 9.736, 9.99], [6.169, 8.656, 5.486], [4.841, 9.188, 7.668], [3.803, 0.58, 11.151], [5.444, 6.927, 12.349], [3.032, 5.545, 5.061], [8.821, 7.913, 5.362], [7.364, 7.682, 6.029], [7.902, 3.769, 6.214], [8.276, 7.263, 10.131], [3.43, 1.837, 10.181], [0.332, 0.782, 6.104], [10.494, 8.426, 7.394], [4.356, 2.057, 8.884], [10.331, 9.633, 8.483], [9.469, 2.91, 8.21], [9.06, 4.231, 10.526], [4.723, 3.605, 8.81], [5.29, 5.633, 10.215], [5.599, 0.955, 8.962], [10.488, 4.592, 6.506], [1.016, 7.548, 5.095], [10.185, 3.606, 9.546], [3.54, 8.05, 5.723], [9.413, 3.357, 6.649], [5.246, 7.756, 13.726], [0.116, 6.786, 11.06], [0.295, 0.471, 7.708], [0.627, 2.72, 10.544], [10.304, 8.426, 5.764], [2.477, 0.184, 11.93], [1.853, 0.997, 5.668], [1.003, 10.176, 11.547], [6.431, 8.886, 13.698], [2.661, 4.566, 13.437], [7.425, 3.509, 12.789], [0.616, 2.534, 12.18], [9.912, 2.078, 5.782], [6.963, 6.157, 5.726], [6.674, 3.248, 10.285], [0.744, 4.714, 8.962], [3.625, 4.202, 5.827], [1.872, 6.428, 7.226], [1.098, 8.732, 12.407], [7.751, 8.392, 9.101], [4.032, 9.781, 10.162], [5.975, 4.382, 9.435], [6.41, 2.058, 16.311], [3.558, 1.579, 7.596], [3.666, 2.724, 5.137], [3.848, 4.776, 12.328], [5.22, 9.859, 9.08], [4.991, 1.002, 12.101], [4.324, 0.111, 5.522], [2.386, 6.914, 5.742], [5.187, 4.408, 6.194], [7.48, 7.823, 7.629], [9.033, 7.088, 11.543], [4.714, 9.126, 6.067], [2.556, 3.998, 7.05], [8.936, 8.408, 12.474], [8.692, 4.226, 12.153], [4.435, 6.034, 11.492], [1.934, 3.151, 12.994], [6.7, 4.818, 6.571], [1.29, 4.928, 7.462], [8.605, 5.833, 12.445], [8.798, 9.616, 8.956], [6.344, 5.678, 23.875], [1.094, 8.432, 22.114], [2.841, 3.278, 18.378], [1.086, 5.704, 21.923], [2.907, 7.093, 19.43], [4.299, 4.741, 17.925], [4.646, 1.956, 18.128], [4.598, 8.434, 22.103], [4.597, 0.459, 21.918], [6.344, 0.428, 23.87], [5.445, 6.813, 15.03], [2.842, 5.68, 23.869], [9.847, 9.552, 22.412], [8.092, 1.715, 23.507], [5.266, 7.021, 17.832], [8.093, 6.964, 23.505], [1.114, 0.775, 19.886], [2.935, 1.859, 19.975], [2.854, 4.656, 20.217], [4.594, 1.717, 23.501], [4.593, 3.183, 22.112], [4.59, 0.663, 19.834], [6.253, 4.554, 20.118], [9.844, 8.117, 23.939], [2.939, 7.812, 16.491], [8.088, 0.677, 19.858], [6.342, 8.119, 23.926], [4.652, 5.977, 19.639], [4.594, 6.969, 23.496], [6.314, 1.778, 20.038], [6.342, 2.869, 23.936], [8.104, 4.515, 18.251], [1.09, 3.18, 22.112], [9.841, 5.675, 23.875], [8.1, 8.429, 22.114], [1.27, 1.156, 16.543], [9.839, 4.299, 22.405], [9.841, 2.867, 23.932], [9.824, 4.591, 20.22], [9.888, 9.726, 20.26], [8.011, 5.828, 19.776], [2.84, 4.3, 22.405], [3.261, 10.479, 16.977], [2.847, 8.119, 23.926], [2.658, 8.884, 18.265], [9.847, 0.427, 23.884], [9.77, 3.249, 18.556], [1.4, 0.029, 14.967], [2.841, 2.868, 23.932], [2.847, 9.552, 22.401], [8.1, 0.453, 21.927], [4.595, 5.704, 21.919], [9.78, 1.843, 20.106], [1.092, 1.716, 23.504], [2.848, 0.428, 23.868], [4.603, 0.583, 14.946], [0.659, 7.704, 18.366], [4.581, 9.389, 18.822], [4.087, 6.197, 16.291], [6.344, 4.3, 22.406], [8.09, 3.176, 22.112], [1.091, 6.966, 23.503], [1.057, 2.234, 18.487], [6.202, 10.08, 16.902], [8.091, 5.703, 21.923], [1.182, 5.94, 19.746], [2.556, 2.646, 16.526], [2.626, 9.824, 20.243], [1.089, 0.457, 21.923], [8.382, 9.824, 18.27], [6.35, 9.552, 22.401], [6.441, 8.572, 18.524], [7.944, 9.649, 13.334], [1.052, 4.686, 18.247], [1.604, 5.884, 13.121], [3.068, 9.613, 15.073], [1.009, 10.206, 18.126], [6.546, 9.761, 20.247], [8.5, 10.277, 14.786], [9.973, 3.473, 12.821], [3.179, 4.928, 14.91], [1.547, 7.123, 11.945], [7.751, 0.385, 12.259], [8.149, 0.828, 16.553], [6.394, 3.153, 18.495], [9.871, 1.894, 16.58], [8.057, 1.997, 18.295], [3.77, 8.362, 13.706], [9.704, 8.344, 19.011], [8.299, 7.394, 18.35], [6.612, 2.041, 11.816], [0.191, 0.923, 12.241], [9.755, 7.146, 20.267], [6.362, 7.1, 20.045], [5.122, 0.884, 16.484], [3.027, 6.886, 11.075]]}, "structure_after_r2SCAN": {"cell_angstrom": [10.5, 10.5, 29.0], "elements": "O O Si O O O O Si O O O Si O O O Si O Si Si O O O O O O O Si O Si Si O O O Si O O Si O Si O Si O O O O Si O O Si O Si O O O O Si O O Si O O Si Si O O Si Si O Si Si O O O O Hf O O O O O O O O O Hf Hf O Hf Hf O O Hf O Hf O O O Hf O Hf Hf O O O O O O Hf Hf O O O Hf Hf O O Hf O Hf O O Hf O O O Hf O O O O Hf Hf O Hf O O O Hf O O O O Hf Hf V O O Sc O O O O O V O Sc Sc O O O V O Sc O O O V O", "tags": "100010011000011001001011001001101010111110011001111100111000010011110011221211122212221211122112112121212221221112121211222212211112221121112121111111111111111111111111", "positions_angstrom": [[6.438, 8.993, 9.737], [10.329, 9.98, 5.286], [3.38, 1.358, 5.989], [6.757, 5.049, 8.183], [0.642, 9.62, 9.955], [6.169, 8.656, 5.486], [4.841, 9.188, 7.668], [3.722, 0.596, 11.155], [5.224, 6.489, 12.559], [3.032, 5.545, 5.061], [8.821, 7.913, 5.362], [7.364, 7.682, 6.029], [7.902, 3.769, 6.214], [8.371, 7.24, 10.081], [3.365, 1.818, 10.139], [0.332, 0.782, 6.104], [10.494, 8.426, 7.394], [4.344, 2.049, 8.886], [10.331, 9.633, 8.483], [9.469, 2.91, 8.21], [9.044, 4.313, 10.483], [4.723, 3.605, 8.81], [5.435, 5.497, 10.295], [5.574, 0.933, 8.983], [10.488, 4.592, 6.506], [1.016, 7.548, 5.095], [10.15, 3.63, 9.519], [3.54, 8.05, 5.723], [9.413, 3.357, 6.649], [4.784, 7.583, 13.642], [0.204, 6.846, 11.16], [0.295, 0.471, 7.708], [0.492, 2.629, 10.47], [10.304, 8.426, 5.764], [2.375, 0.159, 11.882], [1.853, 0.997, 5.668], [0.925, 10.057, 11.524], [5.865, 8.789, 13.39], [2.554, 4.247, 13.228], [7.248, 3.635, 12.639], [0.415, 2.361, 12.074], [9.912, 2.078, 5.782], [6.963, 6.157, 5.726], [6.776, 3.079, 10.125], [0.756, 4.704, 8.966], [3.625, 4.202, 5.827], [1.872, 6.428, 7.226], [1.002, 8.706, 12.476], [7.776, 8.383, 9.098], [4.054, 9.774, 10.218], [6.044, 4.286, 9.405], [5.525, 1.609, 16.005], [3.558, 1.579, 7.596], [3.666, 2.724, 5.137], [3.717, 4.374, 12.082], [5.217, 9.833, 9.102], [4.869, 1.118, 12.116], [4.324, 0.111, 5.522], [2.386, 6.914, 5.742], [5.187, 4.408, 6.194], [7.48, 7.823, 7.629], [9.09, 7.07, 11.523], [4.714, 9.126, 6.067], [2.556, 3.998, 7.05], [8.694, 8.37, 12.422], [8.619, 4.238, 12.091], [4.38, 5.712, 11.455], [1.747, 2.89, 12.873], [6.7, 4.818, 6.571], [1.29, 4.928, 7.462], [8.692, 5.823, 12.46], [8.79, 9.638, 8.949], [5.46, 5.215, 23.642], [0.21, 7.969, 21.881], [2.007, 2.864, 18.131], [0.202, 5.242, 21.69], [2.047, 6.648, 19.14], [3.514, 4.305, 17.741], [3.779, 1.488, 17.858], [3.714, 7.971, 21.869], [3.712, -0.004, 21.684], [5.46, -0.035, 23.637], [4.846, 6.942, 15.117], [1.958, 5.217, 23.636], [8.963, 9.089, 22.179], [7.208, 1.252, 23.274], [4.489, 6.569, 17.708], [7.209, 6.501, 23.271], [0.268, 0.364, 19.656], [2.092, 1.428, 19.743], [1.972, 4.22, 19.983], [3.71, 1.254, 23.268], [3.709, 2.72, 21.879], [3.719, 0.218, 19.599], [5.389, 4.118, 19.907], [8.96, 7.654, 23.706], [2.135, 7.389, 16.202], [7.19, 0.276, 19.639], [5.458, 7.657, 23.693], [3.791, 5.54, 19.466], [3.71, 6.506, 23.263], [5.411, 1.362, 19.82], [5.458, 2.406, 23.703], [7.214, 4.094, 18.024], [0.206, 2.717, 21.878], [8.957, 5.212, 23.642], [7.216, 7.966, 21.881], [0.403, 0.764, 16.327], [8.955, 3.836, 22.171], [8.956, 2.404, 23.699], [8.95, 4.135, 19.984], [9.021, 9.261, 20.02], [7.144, 5.388, 19.554], [1.956, 3.837, 22.171], [2.402, 10.039, 16.664], [1.963, 7.656, 23.692], [1.797, 8.46, 18.001], [8.963, -0.036, 23.65], [8.895, 2.804, 18.286], [0.532, -0.353, 14.756], [1.957, 2.406, 23.698], [1.963, 9.089, 22.167], [7.215, -0.01, 21.693], [3.711, 5.241, 21.686], [8.906, 1.378, 19.835], [0.208, 1.253, 23.27], [1.964, -0.035, 23.635], [3.761, 0.044, 14.654], [-0.214, 7.31, 18.133], [3.709, 8.949, 18.556], [3.471, 5.923, 16.111], [5.46, 3.838, 22.173], [7.206, 2.713, 21.879], [0.207, 6.503, 23.27], [0.22, 1.849, 18.29], [5.332, 9.679, 16.693], [7.207, 5.24, 21.689], [0.317, 5.494, 19.502], [1.686, 2.256, 16.28], [1.764, 9.383, 19.995], [0.205, -0.006, 21.689], [7.486, 9.418, 18.064], [5.466, 9.089, 22.168], [5.6, 8.164, 18.344], [7.516, 9.416, 13.257], [0.179, 4.291, 17.988], [1.611, 5.663, 12.996], [2.17, 9.189, 14.748], [0.189, 9.818, 17.891], [5.645, 9.348, 20.026], [7.942, 9.744, 14.832], [9.767, 3.276, 12.743], [3.09, 4.497, 14.71], [1.719, 7.074, 12.031], [7.528, 0.338, 12.423], [7.253, 0.43, 16.387], [5.48, 2.756, 18.267], [9.002, 1.523, 16.43], [7.134, 1.592, 18.076], [3.195, 7.912, 13.355], [8.834, 7.896, 18.813], [7.43, 6.972, 18.149], [6.549, 2.035, 11.771], [0.007, 0.771, 12.112], [8.909, 6.679, 20.051], [5.509, 6.684, 19.883], [4.243, 0.432, 16.198], [3.038, 6.649, 10.997]]}, "run_times": ["melt and quench of 2 cells with the learned potential PET-MAD, 64 runs (168 atoms): 1,994 to 5,073 s each on 4 vCPUs (AMD EPYC, Intel Xeon).", "r²SCAN relaxation, 128 runs (168 atoms): 128 to 999 s each on 16 vCPUs (AMD EPYC, Intel Xeon).", "HSE06 single point, 4 runs (168 atoms): 721 to 1,553 s each on 16 vCPUs (AMD EPYC, Intel Xeon)."]}